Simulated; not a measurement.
{"formula": "Ca3SiO5", "space_group": "R3m", "property": "band gap under pressure", "method": {"name": "r²SCAN, from cells of slightly less and more volume with the shape and atoms relaxed, at 0 K", "program": "dft", "known_error": "In our tests of r²SCAN on nine mostly stiff crystals without moments, the gap's dE/d ln V was on average 1.0 eV from the measured one and its dE/dP 7 meV per GPa, though a soft crystal's error per GPa can be many times that."}, "notes": ["The remaining notes are on the crystal's structure and ground state.", "The gap in r²SCAN is typically 20 to 30% too narrow, by our tests."], "values": {"gap_slope_with_pressure_meV_per_GPa": 11.4, "gap_slope_with_log_volume_eV": -1.23, "least_direct_gap_slope_with_log_volume_eV": -1.23, "hydrostatic_bulk_modulus_GPa": 108}, "structure": {"cell": {"a": 7.119, "c": 25.142}, "sites": [["Ca", "9b", 0.1504, 0.8496, 0], ["Ca", "9b", 0.1663, 0.8337, 0.7769], ["Ca", "9b", 0.1829, 0.8171, 0.5547], ["Si", "3a", 0, 0, 0.2239], ["Si", "3a", 0, 0, 0.4379], ["Si", "3a", 0, 0, 0.6587], ["O", "3a", 0, 0, 0.059], ["O", "3a", 0, 0, 0.1595], ["O", "3a", 0, 0, 0.3721], ["O", "3a", 0, 0, 0.5928], ["O", "3a", 0, 0, 0.8294], ["O", "3a", 0, 0, 0.945], ["O", "9b", 0.1239, 0.8761, 0.6816], ["O", "9b", 0.125, 0.875, 0.4599], ["O", "9b", 0.208, 0.792, 0.9109]], "relaxed_in": "r²SCAN", "starting_structure": "a calculated one from the Materials Project"}, "ground_state": {"method": "r²SCAN", "program": "dft", "energy_above_hull_meV_per_atom": 52, "band_gap_eV": 3.82, "magnetic_order": "none"}, "notes_on_the_results": {"notes": ["With 2% less and more volume (steps of 0.02 in ln V), and the shape and atoms relaxed, the pressure changes by +2.25 and −2.06 GPa, which is a bulk modulus of 108 GPa. Each 1% of volume changes a by 0.29% and c by 0.42%.", "The r²SCAN gap changes by +25 meV when squeezed and by −24 meV when stretched, so dE/d ln V is −1.23 eV and dE/dP is 11.4 meV per GPa.", "The gap stays direct, so the least direct gap has nearly the same slope.", "The remaining notes are on the crystal's structure and ground state.", "Another structure of this formula, one from the Materials Project in space group P-1, lies 36 meV per atom below the crystal."]}, "run_times": {"this_property": ["r²SCAN relaxation in a fixed cell, 5 runs (27 atoms, 128 k-points): from 16 s (2 steps) to 96 s (6 steps) on 16 vCPUs (AMD EPYC), summing to 4.0 min.", "r²SCAN single point with band energies, 3 runs (27 atoms, 25 k-points, bands at 13 k-points): 22 s each on 4 vCPUs (AMD EPYC), summing to 66 s.", "Together these used 68 vCPU-minutes."]}}